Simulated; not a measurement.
{"formula": "Ba2B10O17", "space_group": "P-1", "property": "relaxed structure and ground state", "method": {"name": "optB86b-vdW", "program": "VASP 6.6.1", "in_general": "The crystal is relaxed with density functional theory in VASP, a plane-wave PAW code, using optB86b-vdW, a nonlocal van der Waals functional, with spin. DFT starts from a learned potential's guess (PET-MAD or PET-OMat) where that lies near the starting structure, and from the starting structure too where the guess goes far. A few collinear magnetic orders are tried wherever a moment survives, and the relaxation keeps the starting symmetry unless such an order lowers it. All this is at 0 K, for perfectly ordered crystals, without zero-point energy, spin–orbit coupling or a Hubbard U. VASP gives the energies, forces and stresses, and our own optimiser moves the atoms and the cell, with the stress corrected for the finite cutoff."}, "structure": {"cell": {"a": 6.728, "b": 9.83, "c": 9.986, "alpha": 77.24, "beta": 83.42, "gamma": 73.71}, "sites": [["Ba", "2i", 0.2253, 0.4757, 0.1999], ["Ba", "2i", 0.2537, 0.0199, 0.2773], ["B", "2i", 0.0188, 0.7701, 0.4713], ["B", "2i", 0.1431, 0.2536, 0.9839], ["B", "2i", 0.2023, 0.7029, 0.8817], ["B", "2i", 0.2368, 0.5062, 0.5258], ["B", "2i", 0.2447, 0.1102, 0.701], ["B", "2i", 0.2545, 0.9945, 0.957], ["B", "2i", 0.278, 0.8053, 0.6294], ["B", "2i", 0.3019, 0.389, 0.7789], ["B", "2i", 0.3536, 0.2435, 0.4748], ["B", "2i", 0.4837, 0.7325, 0.0188], ["O", "2i", 0.0485, 0.132, 0.6635], ["O", "2i", 0.0453, 0.6519, 0.9582], ["O", "2i", 0.1175, 0.1048, 0.0112], ["O", "2i", 0.1218, 0.625, 0.4418], ["O", "2i", 0.1543, 0.3169, 0.8353], ["O", "2i", 0.1567, 0.7854, 0.7523], ["O", "2i", 0.1598, 0.2298, 0.4296], ["O", "2i", 0.1774, 0.8314, 0.5112], ["O", "2i", 0.2445, 0.5, 0.6653], ["O", "2i", 0.3212, 0.2532, 0.0533], ["O", "2i", 0.3221, 0.0135, 0.82], ["O", "2i", 0.3388, 0.8692, 0.0466], ["O", "2i", 0.3493, 0.3966, 0.4619], ["O", "2i", 0.3939, 0.163, 0.6162], ["O", "2i", 0.3937, 0.661, 0.9339], ["O", "2i", 0.4804, 0.8093, 0.6286], ["O", "2i", 0.4811, 0.3669, 0.8416]], "relaxed_in": "optB86b-vdW", "starting_structure": "a measured one from the Crystallography Open Database", "before_relaxation": {"space_group": "P-1", "cell": {"a": 6.713, "b": 9.87, "c": 10, "alpha": 76.86, "beta": 83.2, "gamma": 73.33}, "sites": [["Ba", "2i", 0.2269, 0.4766, 0.2026], ["Ba", "2i", 0.2517, 0.0198, 0.2783], ["B", "2i", 0.0182, 0.7677, 0.4733], ["B", "2i", 0.1418, 0.2532, 0.9828], ["B", "2i", 0.2059, 0.7041, 0.8825], ["B", "2i", 0.2378, 0.5043, 0.5288], ["B", "2i", 0.2439, 0.1106, 0.6989], ["B", "2i", 0.2587, 0.995, 0.9553], ["B", "2i", 0.2772, 0.8027, 0.6299], ["B", "2i", 0.3035, 0.3872, 0.7813], ["B", "2i", 0.3543, 0.2433, 0.4757], ["B", "2i", 0.487, 0.7331, 0.0173], ["O", "2i", 0.0475, 0.135, 0.6623], ["O", "2i", 0.0517, 0.6559, 0.9628], ["O", "2i", 0.123, 0.1037, 0.0101], ["O", "2i", 0.1233, 0.6236, 0.4456], ["O", "2i", 0.1565, 0.3162, 0.8349], ["O", "2i", 0.157, 0.7825, 0.7529], ["O", "2i", 0.1627, 0.2303, 0.429], ["O", "2i", 0.1735, 0.8308, 0.5133], ["O", "2i", 0.248, 0.4976, 0.6664], ["O", "2i", 0.3154, 0.2558, 0.0539], ["O", "2i", 0.3202, 0.0135, 0.8183], ["O", "2i", 0.3457, 0.8702, 0.0435], ["O", "2i", 0.3471, 0.3961, 0.4653], ["O", "2i", 0.3942, 0.1611, 0.6153], ["O", "2i", 0.3974, 0.6653, 0.9311], ["O", "2i", 0.4782, 0.8061, 0.6269], ["O", "2i", 0.4793, 0.3664, 0.8446]]}}, "values": {"volume_Å3_per_atom": 10.64, "density_g_per_cm3": 3.52, "formation_energy_eV_per_atom": -2.708, "band_gap_eV": 5.8, "least_direct_gap_eV": 5.84, "magnetic_order": "none"}, "measured": ["Measured at an unlisted temperature: a = 6.713 Å, b = 9.870 Å, c = 10.000 Å, α = 76.86°, β = 83.20° and γ = 73.33° (Liu et al., Dalton Transactions, 2014; COD 7031260). The relaxed volume is the same. In the measured cell, the relaxed fractional coordinates put every atom within 0.09 Å of its measured place."], "notes_on_the_results": {"notes": ["Relaxed Ba₂B₁₀O₁₇: space group P-1, 58 atoms in the primitive cell, 10.64 Å³ per atom, 3.52 g/cm³", "Neighbours: Ba1 has 12 O at 2.72 to 3.26 Å. Ba2 has 10 O at 2.71 to 3.11 Å [1 more O at 3.55 Å]. B1, B2, B9 and B10 have 4 O at 1.45 to 1.52 Å. B3, B4, B5, B6, B7 and B8 have 3 O at 1.36 to 1.40 Å. O1, O3, O4, O5, O6, O8, O11, O12, O13, O14 and O17 have 2 B at 1.36 to 1.52 Å (119 to 135° apart) and 1 Ba at 2.71 to 3.01 Å. O2 has 2 B at 1.38 and 1.49 Å (124° apart) and 2 Ba at 2.82 and 3.19 Å. O7, O10 and O15 have 2 B at 1.36 to 1.48 Å (119 to 129° apart) and 2 Ba at 2.72 to 3.16 Å. O9 has 2 B at 1.39 Å (135° apart) and 1 Ba at 3.26 Å. O16 has 2 B at 1.37 and 1.49 Å (124° apart) and 2 Ba at 3.11 and 3.20 Å. The shortest Ba–B distance is 3.19 Å.", "Formation energy: −2.708 eV per atom, from bcc Ba (space group Im-3m), α-rhombohedral B (space group R-3m) and O₂ molecules.", "Magnetism: no moments survive from a start with parallel spins.", "Band gap (optB86b-vdW): 5.80 eV, indirect, from the zone-boundary point k = (0.5, 0, 0) to the zone-boundary point k = (0, 0, 0.5). The least direct gap is 5.84 eV, at the zone-boundary point k = (0.5, 0, 0). Here k is in the reciprocal axes of the conventional cell."]}, "run_times": {"this_calculation": ["The learned potential PET-MAD, first guess at the structure, which DFT may not use (58 atoms): 33 s on 4 vCPUs (AMD EPYC).", "VASP, optB86b-vdW single point, 2 runs (58 atoms): 5.2 min (12 k-points, spin-polarised, light settings) and 12 min (40 k-points) on 32 vCPUs (AMD EPYC).", "The learned potential PET-OMat, finite-difference Hessian to precondition DFT's relaxation (58 atoms): 25 s on 4 vCPUs (Intel Xeon).", "VASP, optB86b-vdW relaxation (58 atoms, 12 k-points, 5 steps): 17 min on 32 vCPUs (Intel Xeon).", "VASP, optB86b-vdW single point with band energies (58 atoms, 18 k-points, bands at 122 k-points): 37 min on 32 vCPUs (AMD EPYC).", "Together these used 38 vCPU-hours."]}}